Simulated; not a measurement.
{"formula": "CdV2O6", "space_group": "C2/m", "property": "phonon spectrum", "method": {"name": "harmonic phonons by finite displacements in r²SCAN", "program": "The DFT code for the forces and phonopy 4.13 for the interpolation, with our own scripts for the force constants and sums", "known_error": "In our tests of r²SCAN on insulators without moments, the highest optical frequency at Γ, without any longitudinal shift, was typically 1.3% from the measured one (91 crystals) and the entropy at 298 K 1.2% (62), with nine in ten within about 6 and 4%, but one soft polar mode was 30% too low."}, "notes": ["The force constants are from frozen waves at 14 distinct wavevectors, on a superlattice that is at least 14 Å across.", "The LO–TO splitting is from Born charges and ε∞ found by perturbation theory with r²SCAN.", "The optical frequencies at Γ are without the shift of the longitudinal modes.", "The sums over the modes are given whether or not the crystal survives to each temperature, and leave out anharmonicity and thermal expansion.", "An instability between the calculated wavevectors could be missed, as could a weak one to a uniform strain.", "The Debye temperature is that of a Debye spectrum with the same mean frequency, and can lie far from the usual one, which rests on the sound waves.", "The dispersion's lines are in the reciprocal axes of the conventional cell, and run from Γ up to the wave that doubles the primitive cell. A point with * is interpolated, which is least sure for the lowest branches, and can make a real mode imaginary. At ζ = 0 the longitudinal modes have their shift for that direction.", "Wavevectors q are in the reciprocal axes of the conventional cell.", "The remaining notes are on the crystal's structure and ground state.", "In our tests on thirteen oxides of pentavalent V, the gap in r²SCAN was from 13% narrower than the measured one to 30% wider, and more often wider."], "structure": {"cell": {"a": 9.895, "b": 3.593, "c": 7.074, "beta": 102.87}, "sites": [["Cd", "2a", 0, 0, 0], ["V", "4i", 0.2346, 0, 0.674], ["O", "4i", 0.0844, 0, 0.7325], ["O", "4i", 0.2477, 0, 0.3963], ["O", "4i", 0.3605, 0, 0.8777]], "relaxed_in": "r²SCAN", "starting_structure": "a calculated one from the Materials Project"}, "values": {"has_imaginary_modes": false, "highest_frequency_cm-1": 1036, "optical_frequencies_at_gamma_cm-1": [102, 110, 127, 140, 165, 173, 226, 252, 255, 256, 295, 317, 328, 350, 395, 431, 510, 548, 583, 752, 819, 843, 946, 984], "highest_longitudinal_frequency_at_gamma_cm-1": 1036, "frequencies_at_zone_boundary_cm-1": {"q = (0, 0, 1/2)": [35, 73, 81, 82, 103, 111, 140, 172, 183, 199, 250, 254, 269, 291, 336, 344, 357, 384, 418, 509, 548, 633, 752, 846, 876, 977, 985], "q = (1, 0, 1/2)": [45, 46, 65, 107, 113, 136, 153, 157, 172, 224, 238, 246, 252, 291, 329, 333, 344, 403, 416, 511, 548, 601, 752, 826, 923, 966, 1030], "q = (1, 0, 0)": [71, 74, 83, 86, 89, 136, 143, 173, 179, 189, 247, 252, 259, 286, 335, 337, 341, 417, 429, 509, 547, 580, 752, 841, 868, 1000, 1020], "q = (1/2, 1/2, 0)": [79, 93, 96, 104, 133, 148, 172, 214, 217, 237, 259, 304, 307, 355, 357, 398, 399, 416, 417, 490, 493, 734, 760, 849, 865, 955, 956], "q = (1/2, 1/2, 1/2)": [81, 91, 92, 120, 130, 156, 172, 198, 215, 255, 260, 283, 309, 360, 369, 387, 392, 417, 418, 488, 490, 736, 764, 838, 873, 955, 956]}, "dispersion_cm-1": {"(ζ, 0, 0)": {"ζ = 0": [0, 0, 0, 102, 110, 127, 165, 173, 182, 227, 252, 255, 256, 295, 317, 328, 354, 395, 431, 510, 548, 585, 752, 843, 865, 984, 1026], "ζ = 1/2": [41, 42, 52, 102, 110, 126, 148, 173, 188, 203, 250, 253, 259, 290, 327, 335, 347, 404, 430, 510, 547, 582, 752, 844, 866, 991, 1024], "ζ = 1": [71, 74, 83, 86, 89, 136, 143, 173, 179, 189, 247, 252, 259, 286, 335, 337, 341, 417, 429, 509, 547, 580, 752, 841, 868, 1000, 1020]}, "(0, ζ, 0)": {"ζ = 0": [0, 0, 0, 102, 110, 127, 140, 165, 173, 226, 255, 256, 269, 295, 317, 350, 377, 395, 431, 548, 583, 752, 787, 819, 843, 946, 984], "ζ = 1/2": [75, 90, 100, 121, 133, 134, 170, 216, 218, 244, 252, 307, 308, 354, 354, 392, 406, 416, 417, 484, 499, 734, 763, 836, 874, 954, 956], "ζ = 1": [71, 74, 83, 86, 89, 136, 143, 173, 179, 189, 247, 252, 259, 286, 335, 337, 341, 417, 429, 509, 547, 580, 752, 841, 868, 1000, 1020]}, "(0, 0, ζ)": {"ζ = 0": [0, 0, 0, 102, 110, 132, 154, 165, 173, 244, 252, 255, 256, 295, 317, 328, 350, 395, 431, 510, 548, 631, 752, 843, 880, 976, 984], "ζ = 1/4*": [25, 41, 54, 102, 102, 122, 147, 172, 173, 221, 251, 255, 265, 293, 329, 333, 354, 390, 425, 510, 548, 632, 752, 844, 878, 976, 984], "ζ = 1/2": [35, 73, 81, 82, 103, 111, 140, 172, 183, 199, 250, 254, 269, 291, 336, 344, 357, 384, 418, 509, 548, 633, 752, 846, 876, 977, 985]}}, "density_of_states": {"bin_width_cm-1": 100, "percent_of_modes": [11, 19, 16, 18, 8, 6, 2, 5, 7, 7, 1]}, "mean_frequency_cm-1": 391, "mean_frequency_by_element_cm-1": {"Cd": 121, "V": 391, "O": 436}, "debye_temperature_of_the_mean_frequency_K": 751, "widest_gap_cm-1": 37, "branch_groups": [{"branches": 19, "range_cm-1": [0, 435], "kinetic_energy_percent": {"O": 61, "V": 23, "Cd": 16}}, {"branches": 6, "range_cm-1": [472, 933], "kinetic_energy_percent": {"O": 82, "V": 18}}, {"branches": 2, "range_cm-1": [946, 1036], "kinetic_energy_percent": {"O": 78, "V": 22}}], "zero_point_energy_meV_per_atom": 72.8, "vibrational_free_energy_meV_per_atom": {"50 K": 72, "100 K": 71, "200 K": 60, "298 K": 43, "600 K": -46, "1000 K": -217}, "vibrational_entropy_J_per_K_mol_atoms": {"50 K": 1.8, "100 K": 5.8, "200 K": 13.8, "298 K": 20.4, "600 K": 34.9, "1000 K": 46.8}, "isochoric_heat_capacity_J_per_K_mol_atoms": {"50 K": 3.6, "100 K": 8.4, "200 K": 14.8, "298 K": 18.3, "600 K": 22.6, "1000 K": 24.0}, "isochoric_specific_heat_at_298_K_J_per_g_K": 0.531, "mean_on_site_force_constant_N_per_m": {"Cd": 130, "V": 676, "O": 253}, "rms_displacement_along_one_axis_at_298_K_Å": {"Cd": 0.098, "V": 0.083, "O": 0.116}, "rms_displacement_along_one_axis_at_0_K_Å": {"Cd": 0.04, "V": 0.039, "O": 0.064}, "rms_displacement_by_axis_at_298_K_Å": {"Cd": {"a": 0.109, "b": 0.084, "c": 0.094}, "V": {"a": 0.1, "b": 0.069, "c": 0.075}, "O": {"a": 0.133, "b": 0.105, "c": 0.106}}}, "ground_state": {"method": "r²SCAN", "program": "dft", "energy_above_hull_meV_per_atom": 0, "magnetic_order": "none"}, "notes_on_the_results": {"notes": ["The zone's boundary is listed only where a wave doubles the cell. The softest mode there has 38% of its kinetic energy on O, 34% on Cd and 28% on V, and moves the atoms mostly along a. O moves furthest."]}, "run_times": {"this_property": ["r²SCAN single point, 21 runs (9 atoms, 192 k-points): 20 to 40 s each on 4 vCPUs (Intel Xeon), summing to 11 min.", "r²SCAN single point, 148 runs: from 11 s (18 atoms, 96 k-points) to 58 s (36 atoms, 48 k-points) on 16 vCPUs, summing to 76 min.", "r²SCAN DFPT permittivity and Born charges with their ground state (9 atoms, 120 k-points, further k-points of its own for the field's response): 9 s on 16 vCPUs (Intel Xeon).", "phonopy, phonon spectrum and thermal properties from given force constants (9 atoms): 4 s on 4 vCPUs (Intel Xeon).", "phonopy, phonon density of states from given force constants (9 atoms): 2 s on 4 vCPUs (Intel Xeon).", "phonopy, phonon dispersion from given force constants (9 atoms): 1 s on 4 vCPUs (Intel Xeon).", "Together these used 21 vCPU-hours."]}}